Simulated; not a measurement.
{"formula": "C6H9ClINO", "space_group": "P2_1/c", "property": "relaxed structure and formation energy", "method": {"name": "r²SCAN+rVV10", "program": "dft", "known_error": "On molecular and organic crystals with hydrogen in our tests, none with a Hubbard U, it put 14 formation energies 0.1 eV per atom below their measured enthalpies, and made volumes 5% too small, on average. Its competing phases and elements may have used any of our builds. Put on one zero, their energies agreed within 0.13 meV per atom in nine of ten, but about one magnetic run in fifty ended in another state."}, "notes": ["The values with spin–orbit coupling rest on a further run, with no atom moved. All the others leave it out.", "The hull is built from a list of measured and predicted phases of these elements, in the same method. Most of those were relaxed by a learned potential and then loosely by DFT, which in a few left the potential's cell as it was.", "The formation energy leaves out zero-point energy, which matters with so much hydrogen, and in our tests those of compounds rich in N–H bonds lay 0.06 to 0.19 eV per atom below their measured enthalpies.", "The cohesive energy is relative to free atoms, and not to free molecules.", "An organic compound can lie far above the hull and still keep, since its bonds change only over high barriers.", "The groups are judged by their atoms' distances, and leave out bonds to metals.", "A label such as C1 counts that element's sites, in the structure's order.", "The formation energy is relative to graphite, H₂ molecules, O₂ molecules, N₂ molecules, solid I₂ and Cl₂ molecules.", "Our list of phases has no other structure of this formula, so none was compared.", "In a crystal of molecules, the gap in r²SCAN+rVV10 was typically 35 to 45% narrower than by G₀W₀ in our tests."], "structure": {"cell": {"a": 7.452, "b": 6.605, "c": 18.578, "beta": 110.53}, "sites": [["C", "4e", 0.1239, 0.2063, 0.4761], ["C", "4e", 0.1251, 0.0555, 0.4242], ["C", "4e", 0.2338, 0.1844, 0.5532], ["C", "4e", 0.2354, 0.6181, 0.9489], ["C", "4e", 0.3425, 0.0103, 0.5783], ["C", "4e", 0.3435, 0.6411, 0.0265], ["H", "4e", 0.0348, 0.1613, 0.9553], ["H", "4e", 0.0638, 0.0417, 0.6829], ["H", "4e", 0.0946, 0.7005, 0.1627], ["H", "4e", 0.0966, 0.1337, 0.3131], ["H", "4e", 0.2348, 0.1967, 0.0935], ["H", "4e", 0.26, 0.5042, 0.702], ["H", "4e", 0.3935, 0.6654, 0.6881], ["H", "4e", 0.4294, -0.0073, 0.6385], ["H", "4e", 0.4296, 0.776, 0.0464], ["O", "4e", 0.2597, 0.6228, 0.6704], ["N", "4e", 0.0098, 0.0868, 0.3436], ["I", "4e", 0.2466, 0.6522, 0.372], ["Cl", "4e", 0.2914, 0.229, 0.7664]], "relaxed_in": "r²SCAN+rVV10", "before_relaxation": {"source": "a measured one from the Crystallography Open Database", "space_group": "P2_1/c", "cell": {"a": 7.649, "b": 6.643, "c": 18.977, "beta": 112.41}, "sites": [["C", "4e", 0.1198, 0.2071, 0.4748], ["C", "4e", 0.1236, 0.058, 0.4246], ["C", "4e", 0.2289, 0.1868, 0.552], ["C", "4e", 0.2348, 0.6123, 0.9502], ["C", "4e", 0.3393, 0.0166, 0.5782], ["C", "4e", 0.3427, 0.6331, 0.028], ["H", "4e", 0.0428, 0.1771, 0.9566], ["H", "4e", 0.0569, 0.0265, 0.6762], ["H", "4e", 0.0723, 0.6916, 0.1622], ["H", "4e", 0.0867, 0.1165, 0.3183], ["H", "4e", 0.228, 0.2107, 0.0868], ["H", "4e", 0.2635, 0.5077, 0.706], ["H", "4e", 0.4012, 0.6707, 0.6911], ["H", "4e", 0.4132, 0.0025, 0.631], ["H", "4e", 0.4183, 0.7497, 0.0465], ["O", "4e", 0.2675, 0.625, 0.6775], ["N", "4e", 0.0094, 0.0877, 0.3434], ["I", "4e", 0.2468, 0.6577, 0.3762], ["Cl", "4e", 0.283, 0.2264, 0.7698]]}}, "values": {"formation_energy_eV_per_atom": -0.29, "energy_above_hull_meV_per_atom": 158, "cohesive_energy_eV_per_atom": 4.38, "band_gap_eV": 3.82, "gap_is_direct": false, "least_direct_gap_eV": 3.89, "density_g_per_cm3": 2.12, "volume_Å3_per_atom": 11.27, "magnetic_order": "none", "formation_energy_with_spin_orbit_eV_per_atom": -0.289, "band_gap_with_spin_orbit_eV": 3.78, "least_direct_gap_with_spin_orbit_eV": 3.85, "covalent_groups_of_non_metals_per_formula_unit": {"C6H7IN": 1, "H2O": 1}, "dimensions_of_bonding": 0, "is_polar": false, "nearest_neighbours_Å": {"H–O": 0.98, "H–N": 1.04, "C–H": 1.08, "C–C": 1.39, "C–I": 2.1, "H–Cl": 2.14}, "neighbours": {"C1, C3, C5 and C6": "1 H at 1.08 Å and 2 C at 1.39 Å (C–C–C 120 to 121°)", "C2": "2 C at 1.39 Å and 1 N at 1.46 Å", "C4": "2 C at 1.39 Å (119° apart) and 1 I at 2.10 Å", "H1, H5, H8 and H9": "1 C at 1.08 Å", "H2 and H4": "1 N at 1.04 Å, facing 1 Cl at 2.14 to 2.23 Å (N–H···Cl 159 to 170°)", "H3": "1 N at 1.06 Å, facing 1 O at 1.66 Å (N–H···O 178°)", "H6 and H7": "1 O at 0.98 Å, facing 1 Cl at 2.14 to 2.24 Å (O–H···Cl 172 to 174°)", "O": "2 H at 0.98 Å (104° apart)", "N": "3 H (2 at 1.04 and 1 at 1.06 Å) and 1 C at 1.46 Å", "I": "1 C at 2.10 Å", "Cl": "2 H at 2.14 Å (85° apart)"}, "lowest_mixture_of_other_formulas": [{"formula": "C", "share_of_atoms": 0.281}, {"formula": "NH4Cl", "space_group": "P-43m", "share_of_atoms": 0.21, "formation_energy_eV_per_atom": -0.706, "structure_is_from": "the Materials Project"}, {"formula": "(H3O)Cl·2H2O", "space_group": "Cc", "share_of_atoms": 0.193, "formation_energy_eV_per_atom": -1.036, "structure_is_from": "the Materials Project"}, {"formula": "CH4", "space_group": "I-43m", "share_of_atoms": 0.175, "formation_energy_eV_per_atom": -0.258, "structure_is_from": "the Materials Project"}, {"formula": "NH4I3", "space_group": "Pnma", "share_of_atoms": 0.14, "formation_energy_eV_per_atom": -0.387, "structure_is_from": "the Materials Project"}], "energy_above_that_mixture_meV_per_atom": 158}, "measured": ["Measured at 200 K: a = 7.649 Å, b = 6.643 Å, c = 18.977 Å and β = 112.41° (Attrell et al., Crystal Growth & Design, 2012; COD 4510849). The relaxed volume is 3.9% smaller. In the measured cell, the relaxed fractional coordinates put every atom but H within 0.13 Å of its measured place, and every H within 0.20 Å. A measured place of H is often rough, above all where it was found with X-rays, which hardly see H and put it too near the atom that it is bonded to.", "Measured: volume 11.73 Å³/atom (200 K, diffraction)."], "notes_on_the_results": {"notes": ["DFT reaches this structure both by itself and after a learned potential has taken the relaxation's first steps. No distortion of lower symmetry was looked for, except any that an order of spins or orbitals brings, so the crystal may be unstable against one.", "The strongest bonds, judged by their lengths, form separate C₆H₇NI and H₂O groups and single Cl atoms, and the shortest contact between those is H–O at 1.66 Å. Between atoms other than H it is O–N at 2.72 Å.", "The relaxed crystal is itself among the listed phases, and the Materials Project or the COD lists a sample in its space group.", "No moments survive from a start with parallel spins.", "The band gap is indirect, from the zone-boundary point k = (0.5, 0, 0) to the zone-boundary point k = (0.5, 0.5, 0). The least direct gap lies at a point near k = (0.51, 0.37, −0.08). Here k is in the reciprocal axes of the conventional cell."]}, "run_times": {"relaxation_and_ground_state": ["The learned potential PET-MAD, first guess at the structure, which DFT may not use (76 atoms): 33 s on 4 vCPUs (AMD EPYC).", "r²SCAN+rVV10 single point, 3 runs (76 atoms): from 9 s (9 k-points) to 30 s (12 k-points, spin-polarised) on 16 vCPUs (Intel Xeon), summing to 66 s.", "r²SCAN+rVV10 relaxation, 4 runs (76 atoms): from 17 s (50 k-points, 2 steps) to 49 s (12 k-points, 13 steps) on 16 vCPUs, summing to 2.4 min.", "r²SCAN+rVV10 single point with band energies, 3 runs (76 atoms, 12 k-points): from 27 s (bands at 17 k-points) to 40 s (bands at 39 k-points) on 16 vCPUs (Intel Xeon), summing to 1.8 min.", "r²SCAN+rVV10+SOC single point with band energies (76 atoms, 9 k-points, bands at 15 k-points): 54 s on 16 vCPUs (Intel Xeon).", "Together these used 1.7 vCPU-hours."]}}